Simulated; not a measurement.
{"formula": "Zn3Al2S6", "space_group": "R3", "property": "lattice thermal conductivity", "of": {"temperature_K": 600}, "method": {"name": "the phonons' Boltzmann equation with three-phonon, four-phonon and isotope scattering, and wave-like tunnelling between branches, on forces from r²SCAN", "program": "The DFT code, phono3py 4.13 and FourPhonon 1.3, with our own scripts for the force constants", "known_error": "In our test of r²SCAN near 300 K on 44 crystals that are bonded in three dimensions, it lay typically 13% above single crystals' measured values and 50% above polycrystals', and one in ten was off by a factor of 2."}, "notes": ["The crystal is taken as perfectly ordered, and any mixing of its elements on one kind of site, as in a solid solution, would usually lower the conductivity, and greatly if their masses differ widely.", "The conductivity is a mean over directions, for the perfect lattice as it is at 0 K, whether or not that survives to this temperature.", "The force constants were fitted to the forces in 128 randomly displaced supercells, with Born charges found by perturbation theory with r²SCAN.", "The strongest bonds set the cubic forces' share, which says little of a loosely held atom.", "The carriers' medians are weighted by the heat that each mode carries, and that of the free path needn't be the product of the other two. These medians follow whichever modes still carry the heat, so more scattering can raise them.", "Branches are counted from the lowest at each wavevector.", "The phonons' mesh has 729 wavevectors, and a listed mode's share of the heat is that of all its equivalent wavevectors together. The modes nearest Γ also stand for the longer waves that the mesh misses, so their shares, and those of the lowest frequencies, depend on the mesh. The four-phonon rates are sampled at random, so the lifetime and share of a mode that is scattered mostly that way can be far off.", "Tunnelling between branches is in the conductivity, and is left out of the shares of the heat and of the medians.", "An element's sites are numbered in the order in which the structure lists them.", "Wavevectors q are in the reciprocal axes of the conventional cell.", "The remaining notes are on the crystal's structure and ground state.", "The gap in r²SCAN is typically 20 to 30% too narrow, by our tests."], "structure": {"cell": {"a": 6.558, "c": 18.353}, "sites": [["Zn", "9b", 0.005, 0.3172, 0], ["Al", "3a", 0, 0, 0.1653], ["Al", "3a", 0, 0, 0.5019], ["S", "3a", 0, 0, 0.2898], ["S", "3a", 0, 0, 0.6268], ["S", "3a", 0, 0, 0.9505], ["S", "9b", 0.0148, 0.3352, 0.1276]], "relaxed_in": "r²SCAN", "starting_structure": "a calculated one from the Materials Project"}, "values": {"conductivity_W_per_m_K": 5.1, "conductivity_by_axis_W_per_m_K": {"a": 5.2, "b": 5.2, "c": 4.8}, "isotopically_pure_conductivity_W_per_m_K": 5.2, "conductivity_in_100_nm_grains_W_per_m_K": 2.7, "conductivity_by_axis_within_one_100_nm_grain_W_per_m_K": {"a": 2.8, "b": 2.8, "c": 2.4}, "frequency_below_which_heat_is_carried_in_100_nm_grains_cm-1": {"50%": 56, "90%": 126}, "percent_of_heat_by_the_lowest_three_branches_in_100_nm_grains": 80, "lattice_thermal_diffusivity_mm2_per_s": 2.6, "isochoric_heat_capacity_MJ_per_m3_K": 1.93, "heat_carriers": {"median_free_path_nm": 100, "median_speed_km_per_s": 2.8, "median_lifetime_ps": 29, "percent_of_heat_capacity_that_carries_half_the_heat": 0.4}, "frequency_below_which_heat_is_carried_cm-1": {"50%": 41, "90%": 87}, "percent_of_heat_by_frequency_cm-1": {"0 to 20": 11, "20 to 40": 38, "40 to 60": 26, "60 to 80": 14, "80 to 100": 3, "100 to 120": 2, "120 to 140": 2, "over 140": 4}, "percent_of_heat_by_branch": {"1": 34, "2": 31, "3": 24, "4": 1, "5": 1, "6": 0, "7 to 33": 9}, "modes_that_carry_the_most_heat": [{"branch": 3, "at": "q = (1/9, 0, 0)", "equivalent_wavevectors": 6, "frequency_cm-1": 34, "speed_km_per_s": 5.0, "lifetime_ps": 53, "percent_of_heat": 7.5}, {"branch": 1, "at": "q = (1/9, 0, 0)", "equivalent_wavevectors": 6, "frequency_cm-1": 19, "speed_km_per_s": 2.9, "lifetime_ps": 130, "percent_of_heat": 6.3}, {"branch": 2, "at": "q = (1/9, 0, 0)", "equivalent_wavevectors": 6, "frequency_cm-1": 20, "speed_km_per_s": 3.0, "lifetime_ps": 110, "percent_of_heat": 5.3}, {"branch": 3, "at": "q = (0, 1/9, 1/3)", "equivalent_wavevectors": 6, "frequency_cm-1": 47, "speed_km_per_s": 5.0, "lifetime_ps": 29, "percent_of_heat": 3.4}, {"branch": 3, "at": "q = (1/9, 0, 1/3)", "equivalent_wavevectors": 6, "frequency_cm-1": 46, "speed_km_per_s": 4.9, "lifetime_ps": 27, "percent_of_heat": 3.1}, {"branch": 1, "at": "q = (0, 1/9, 1/3)", "equivalent_wavevectors": 6, "frequency_cm-1": 26, "speed_km_per_s": 2.8, "lifetime_ps": 79, "percent_of_heat": 3.0}, {"branch": 1, "at": "q = (1/9, 0, 1/3)", "equivalent_wavevectors": 6, "frequency_cm-1": 26, "speed_km_per_s": 2.8, "lifetime_ps": 77, "percent_of_heat": 2.9}, {"branch": 3, "at": "q = (0, 0, 1/3)", "equivalent_wavevectors": 2, "frequency_cm-1": 37, "speed_km_per_s": 5.9, "lifetime_ps": 37, "percent_of_heat": 2.5}], "heat_capacity_weighted_anharmonic_linewidth_percent_of_frequency": 2.8, "cubic_forces_at_classical_thermal_displacements_percent_of_harmonic": 26, "four_phonon_percent_of_heat_carrying_phonons_scattering": 16, "tunnelling_percent_of_conductivity": 4}, "ground_state": {"method": "r²SCAN", "program": "dft", "energy_above_hull_meV_per_atom": 25, "magnetic_order": "none"}, "notes_on_the_results": {"notes": ["The conductivity would be 18% higher without four-phonon scattering, and 1% lower in the relaxation-time approximation.", "Our own correction for the longest sound waves, which phono3py's mesh samples poorly, gives 17% of the conductivity.", "The grains' walls are taken to scatter every phonon. The conductivity in grains includes 0.21 W/(m K) of tunnelling, which was calculated again with the walls' scattering added to the modes' widths. The values by axis within one grain include tunnelling.", "Tunnelling isn't calculated again for the mean values without four-phonon scattering and with one isotope of each element, but is held at 0.21 W/(m K).", "By the fitted force constants, the lowest optical mode at Γ is 82 cm⁻¹, with 51% of its kinetic energy on Zn, 36% on S (28% on S4) and 13% on Al; and the lowest mode of the waves that double the cell, at q = (0, 0, 3/2), is 56 cm⁻¹, moving the atoms mostly perpendicular to c, with 71% of its kinetic energy on Zn and 28% on S (11% on S3). A mode can be low because its atoms are heavy, so these shares needn't show which atom is held most loosely.", "A separate calculation of its harmonic spectrum, by frozen waves, found no imaginary mode at its own wavevectors."]}, "run_times": {"this_property": ["Drawing of randomly displaced supercells: 1 s on 4 vCPUs (Intel Xeon).", "r²SCAN single point, 132 runs: from 8 s (33 atoms, 12 k-points) to 1.8 min (33 atoms, 24 k-points) on 4 vCPUs, summing to 61 min.", "r²SCAN DFPT permittivity and Born charges with their ground state (11 atoms, 50 k-points, further k-points of its own for the field's response): 68 s on 4 vCPUs (Intel Xeon 6975P-C).", "phono3py and FourPhonon, phonon Boltzmann transport with three-phonon scattering and randomly sampled four-phonon processes, after a fit of force constants to given forces (11 atoms, 729 three-phonon q-points): 3.7 min on 16 vCPUs (AMD EPYC).", "Together these used 5.1 vCPU-hours."]}}